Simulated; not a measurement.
{"formula": "HfCoBN", "space_group": "P4/nmm", "property": "Bader charges", "method": {"name": "r²SCAN, with Bader's analysis of the density", "program": "our DFT code", "known_error": "In our tests on over 100 crystals, our DFT code's and VASP's mean charges of an element differed by 0.01 e in the median, and by about 0.3 e at most, in perchlorates, where our DFT code's match a calculation with all the electrons."}, "notes": ["A Bader charge is not an oxidation state: in a salt it's usually smaller, and in an alloy it also counts how the atoms share the space.", "Our own script averages the atoms' charges, and gives any maximum of the density on a bond between two like atoms of a non-metal or metalloid to those atoms.", "Electrons between the atoms, as in an electride, count as an atom's unless the density has a maximum there.", "The values leave out spin–orbit coupling.", "The remaining notes are on the crystal's structure and ground state.", "r²SCAN puts the magnetic metals Cr, Fe and Co too low in energy beside many of their compounds, so this crystal's energy above the hull may be too high."], "caution": "The crystal's structure or ground state is in some doubt; see the notes after the results.", "structure": {"origin_choice": 2, "cell": {"a": 3.33, "c": 7.14}, "sites": [["Hf", "2c", 0.25, 0.25, 0.3184], ["Co", "2a", 0.75, 0.25, 0], ["B", "2c", 0.25, 0.25, 0.8407], ["N", "2c", 0.25, 0.25, 0.6276]], "relaxed_in": "r²SCAN", "starting_structure": "a calculated one from the Alexandria database"}, "values": {"mean_charges_e": {"Hf": 2.14, "Co": -0.28, "B": 0.2, "N": -2.06}, "mean_basin_volumes_Å3": {"Hf": 11.1, "Co": 10.2, "B": 6.1, "N": 12.1}}, "ground_state": {"method": "r²SCAN", "program": "our DFT code", "energy_above_hull_meV_per_atom": 117, "magnetic_order": "antiferromagnetic", "kind_of_order_is_decided_in_this_method": false}, "notes_on_the_results": {"notes": ["The remaining notes are on the crystal's structure and ground state.", "The magnetic order is undecided, since the lowest states are too close to rank with confidence. DFT often gives a metal weak moments that the real one lacks, so this one's may not be real."]}, "run_times": {"this_property": ["Our DFT code, r²SCAN single point with Bader charges (16 atoms, 576 k-points, spin-polarised): 71 s on 16 vCPUs (AMD EPYC)."]}}